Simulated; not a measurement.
{"formula": "ZrRhGa", "space_group": "P-62m", "property": "plasma frequency and Fermi velocity", "method": {"name": "r²SCAN", "program": "The DFT code and BoltzTraP2 26.3.1", "known_error": "In our tests on 28 metals, its plasma frequencies missed the measured ones by 13% in the median and were mostly too high, most of all in the magnets Fe and FeSn, at 1.7 and 2.6 times the measured."}, "notes": ["BoltzTraP2 interpolated the bands from 740 irreducible k-points. The sums over the Fermi surface are at 300 K, without spin–orbit coupling. The plasma frequency is Drude's, unscreened. All electrons are taken to have one mean free path λ, which isn't calculated. Correlations that make electrons heavier are left out."], "structure": {"cell": {"a": 7.227, "c": 3.36}, "sites": [["Zr", "3f", 0.3957, 0, 0], ["Rh", "1a", 0, 0, 0], ["Rh", "2d", "1/3", "2/3", 0.5], ["Ga", "3g", 0.7298, 0, 0.5]], "relaxed_in": "r²SCAN", "starting_structure": "a calculated one from the Materials Project"}, "values": {"plasma_frequency_eV": 3.17, "rms_fermi_velocity_1e5_m_per_s": 3.35, "resistivity_times_mean_free_path_1e-16_ohm_m2": 18.4, "lowest_plasma_frequency_eV": 2.37, "highest_plasma_frequency_eV": 4.34, "resistivity_times_mean_free_path_along_best_axis_1e-16_ohm_m2": 11.2, "resistivity_times_mean_free_path_along_worst_axis_1e-16_ohm_m2": 27.3}, "ground_state": {"method": "r²SCAN", "program": "dft", "energy_above_hull_meV_per_atom": 0, "magnetic_order": "none"}, "notes_on_the_results": {"notes": ["The plasma frequency is 2.37 eV in the ab plane and 4.34 along c, with a root mean square of 3.17.", "The resistivity times λ is 27.3 × 10⁻¹⁶ Ω m² in the ab plane and 11.2 along c, with a harmonic mean of 18.4."]}, "run_times": {"this_property": ["r²SCAN single point with band energies, 2 runs (9 atoms, 432 k-points): 28 s (bands at 64 k-points) and 39 s (bands at 132 k-points) on 4 vCPUs (AMD EPYC).", "r²SCAN single point with band energies, 5 runs (9 atoms, 432 k-points): from 13 s (bands at 294 k-points) to 45 s (bands at 740 k-points) on 16 vCPUs (AMD EPYC), summing to 1.8 min.", "BoltzTraP2, band interpolation and Boltzmann transport, 4 runs (9 atoms): from 4 s (6 bands, 64 irreducible k-points) to 8 s (6 bands, 740 irreducible k-points) on 4 vCPUs (AMD EPYC), summing to 22 s.", "Together these used 35 vCPU-minutes."]}}